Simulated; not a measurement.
{"formula": "Rb4CaU3O12", "space_group": "Im-3m", "property": "orbital make-up of the electronic states", "method": {"name": "r²SCAN, with Löwdin's projections of the states", "program": "our DFT code", "known_error": "In our tests on 61 crystals, our DFT code and VASP agreed within 0.05 eV on a centre and 1 point on a share nine times in ten, but another choice of orbitals often changes a share by 10 to 60% of itself, and typically moves a centre by 0.1 eV, or by 0.3 for an early metal's d and 0.7 for a metal's p."}, "notes": ["Our DFT code projects the states on free atoms' orbitals, made orthogonal by Löwdin's method, and our own script averages over energy, so counts and shares are approximate.", "A shell's centre is the mean energy of the middle 80% of its filled states, over all its element's atoms, and its marks are the means around their 10% and 90% points. Its count includes its share of the bonds, so a formally empty shell has one too.", "What a shell has below the lowest energy that is counted, as in the 2s bands of N, O and F, is left out, so its count can be short.", "Energies are from the valence-band top, and states are counted down to −12 eV, or −17 for Rb 4p. A shell may have gaps between its marks, so its centre is a mean and needn't be a level. Weight in a distant band can pull a mark far out, and the centre too.", "In reality the 5f states of U are much changed by spin–orbit coupling and by correlation, which are left out, so their figures are only a rough guide.", "The shares of the highest filled and the lowest empty state are means over any states that are degenerate with them. Those within 0.3 eV can differ, since a flatter band nearby can outweigh that state.", "The rest of the states lies in shells that aren't named, such as most elements' outer s, or in no orbital, as between the atoms. Most metals' empty p shells aren't projected on, so their neighbours' counts and shares take in part of that weight.", "The empty d shell of Ca is projected on for the shares, and not for the counts.", "The d shells of Ca and U are wide enough to take in part of the neighbours' states, so their weight in the filled states can be too high.", "These states are calculated without spin–orbit coupling, which would split Rb 4p.", "The remaining notes are on the crystal's structure and ground state.", "Where empty 5f levels set the gap, that in r²SCAN can be far narrower than a hybrid functional's, and we haven't tested it against measurement.", "With spin–orbit coupling a gap in r²SCAN is usually too narrow, so it needn't be nearer the real one than the gap without."], "values": {"filled_shells": {"Rb 4p": {"electrons_per_atom": 5.9, "centre_eV": -8.86, "lower_mark_eV": -9.0, "upper_mark_eV": -8.6}, "U 6d": {"electrons_per_atom": 1.8, "centre_eV": -2.88, "lower_mark_eV": -5.0, "upper_mark_eV": -1.8}, "U 5f": {"electrons_per_atom": 2.5, "centre_eV": -1.71, "lower_mark_eV": -2.5, "upper_mark_eV": -0.5}, "O 2p": {"electrons_per_atom": 4.7, "centre_eV": -1.84, "lower_mark_eV": -3.3, "upper_mark_eV": -0.4}}, "shares_within_0.3_eV_of_the_valence_band_top_percent": {"O 2p": 84, "U 5f": 8, "Ca 3d": 1, "the rest": 7}, "shares_within_0.3_eV_of_the_conduction_band_bottom_percent": {"U 5f": 99, "the rest": 1}, "shares_of_the_highest_filled_state_percent": {"O 2p": 81, "U 5f": 8, "the rest": 11}, "shares_of_the_lowest_empty_state_percent": {"U 5f": 100}}, "structure": {"cell": {"a": 8.678}, "sites": [["Rb", "8c", 0.25, 0.25, 0.25], ["Ca", "2a", 0, 0, 0], ["U", "6b", 0, 0.5, 0.5], ["O", "12d", 0.25, 0, 0.5], ["O", "12e", 0.2753, 0, 0]], "relaxed_in": "r²SCAN", "starting_structure": "a calculated one from the Alexandria database"}, "ground_state": {"method": "r²SCAN", "program": "our DFT code", "energy_above_hull_meV_per_atom": 0, "magnetic_order": "none"}, "notes_on_the_results": {"notes": ["The highest energy at which Rb 4p holds most of the states is −8.71 eV, and the next band begins 4.70 eV above that."]}, "run_times": {"this_property": ["Our DFT code, r²SCAN single point with density of states, 2 runs (20 atoms, 4×4×4 k-mesh, 9×9×9 k-mesh for the density of states): 11 to 23 s each on 16 vCPUs (Intel Xeon).", "Of these, the runs added for the analysis of the shells (methods run: r²SCAN) used 2.9 vCPU-minutes.", "Of these, the runs added for the analysis of the band edges (methods run: r²SCAN) used 6.1 vCPU-minutes.", "A calculation may also rest on runs that weren't added for it."]}}